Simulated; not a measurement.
{"formula": "Ti10Ga3As3", "space_group": "P-62m", "property": "Bader charges", "method": {"name": "r²SCAN, with Bader's analysis of the density", "program": "our DFT code", "known_error": "In our tests on over 100 crystals, our DFT code's and VASP's mean charges of an element differed by 0.01 e in the median, and by about 0.3 e at most, in perchlorates, where our DFT code's match a calculation with all the electrons."}, "notes": ["Sites are numbered by element in the order of the structure's list, and are given only where an element's atoms differ by 0.05 e or more.", "A Bader charge is not an oxidation state: in a salt it's usually smaller, and in an alloy it also counts how the atoms share the space.", "Our own script averages the atoms' charges, and gives any maximum of the density on a bond between two like atoms of a non-metal or metalloid to those atoms.", "Electrons between the atoms, as in an electride, count as an atom's unless the density has a maximum there."], "values": {"mean_charges_e": {"Ti": 1.07, "Ga": -1.72, "As": -1.86}, "charges_of_unlike_sites_e": {"Ti1": 1.11, "Ti2": 1.07, "Ti3": 1.05}, "mean_basin_volumes_Å3": {"Ti": 12.2, "Ga": 21.7, "As": 23.1}}, "structure": {"cell": {"a": 7.546, "c": 5.187}, "sites": [["Ti", "3f", 0.2508, 0, 0], ["Ti", "3g", 0.7501, 0, 0.5], ["Ti", "4h", "1/3", "2/3", 0.2499], ["Ga", "3f", 0.6112, 0, 0], ["As", "3g", 0.3894, 0, 0.5]], "relaxed_in": "r²SCAN", "starting_structure": "a calculated one, made by putting other elements into a structure from the Materials Project or the Crystallography Open Database and relaxing it with the learned potential PET-OMat"}, "ground_state": {"method": "r²SCAN", "program": "our DFT code", "energy_above_hull_meV_per_atom": 2, "magnetic_order": "none"}, "run_times": {"this_property": ["Our DFT code, r²SCAN single point with Bader charges (16 atoms, 490 k-points): 81 s on 4 vCPUs (AMD EPYC)."]}}